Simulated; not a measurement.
{"formula": "ScMnAl", "space_group": "Imma", "property": "magnetic moments under pressure", "method": {"name": "r²SCAN, from cells of slightly less and more volume with the shape and atoms relaxed, at 0 K", "program": "dft", "known_error": "In our tests of r²SCAN on three strongly magnetic metals, the net moment's fall with pressure was within 12% of the measured one in two of them, but three times too small in YFe₂, and in 29 crystals whose d ln m/d ln V was 1 or more, another meta-GGA found no magnetic order in half, and typically differed by a factor of two in the rest."}, "notes": ["r²SCAN can give V, Cr or Mn moments that are too large, or that the real metal lacks, and may then make it far too soft. In one test, on ten metals in which a third or more of the atoms were of those elements and had at least 1 μB, three bulk moduli were 24 to 43% below the measured ones, and the rest within 18%.", "The remaining notes are on the crystal's structure and ground state.", "r²SCAN can give a metal moments that are too large, or that the real one lacks, and can choose the wrong order.", "r²SCAN's large moments on Mn made several metals' volumes over 5% too large in our tests."], "caution": "The crystal's structure or ground state is in some doubt; see the notes after the results.", "structure": {"cell": {"a": 5.238, "b": 5.385, "c": 7.494}, "sites": [["Sc", "4e", 0, 0.25, 0.6229], ["Mn", "4c", 0.25, 0.25, 0.25], ["Al", "4a", 0, 0, 0]], "relaxed_in": "r²SCAN", "starting_structure": "a calculated one from the Alexandria database"}, "values": {"log_moment_slope_with_log_volume": 0.86, "hydrostatic_bulk_modulus_GPa": 79.3}, "ground_state": {"method": "r²SCAN", "program": "dft", "energy_above_hull_meV_per_atom": 12, "magnetic_order": "antiferromagnetic"}, "notes_on_the_results": {"notes": ["With 2% less and more volume (steps of 0.02 in ln V), and the shape and atoms relaxed, in the same magnetic order, the pressure changes by +1.64 and −1.53 GPa, which is a bulk modulus of 79.3 GPa. Each 1% of volume changes a by 0.35%, b by 0.33% and c by 0.32%.", "The integral of the spin density's size, which is 1.41 μB per atom, changes by −1.77% when squeezed and by +1.66% when stretched, so d ln m/d ln V is 0.86.", "The remaining notes are on the crystal's structure and ground state.", "The crystal lies 12 meV per atom above another structure of this formula, one from our own calculations in space group P4_122.", "Against the structure on which the magnetic orders were first compared, the lowest one's relaxation strains the crystal by up to 3.7%."]}, "run_times": {"this_property": ["r²SCAN relaxation in a fixed cell, 6 runs (6 atoms, 10×10×10 k-mesh, spin-polarised): from 18 s (1 step) to 49 s (3 steps) on 16 vCPUs (Intel Xeon), summing to 2.8 min."]}}